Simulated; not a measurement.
{"fragment": "CH2CHC", "formula": "C3H3", "face": "C49-TiSi₂(021)", "about": "Part of a network of reactions for the thermal atomic layer deposition of TiSi2 on itself. The slab was cut from the crystal at rev-vdW-DF2's lattice (a = 3.537, b = 13.585, c = 3.572 Å), and is 8.6 Å thick, with its lowest 56% of atoms held and Si outermost. In rev-vdW-DF2 it had the lowest surface energy, by only 0.1%, of 34 endings of 9 low-index faces that aren't polar, each in its smallest cell, at chemical potentials midway between those of the film's equilibria with its two neighbouring solids. In rev-vdW-DF2's tests of this slab with Cl, CO and an adatom, a finer k-mesh than the energies' moved an energy of adsorption by up to 0.010 eV (0.7%), a wider cell (where the site was the same) by 0.01 eV (0.8%), and more held layers by 0.04 eV (3.3%), where the percentages are of those energies' mean size. By rev-vdW-DF2's static energies this ending would take up more Si even at the film's Si-poor limit, so a lone fragment here binds to a face that would probably be partly covered. The solid TiSi2 of a cycle's reactions is the usual form, against which this one's static energy is -0.015 eV an atom in rev-vdW-DF2. The film is taken to be this form of the crystal, though it may grow in another, or be amorphous.", "method": "Plane-wave PAW DFT. rev-vdW-DF2 made the structures and vibrations, from starts that learned potentials proposed, and r²SCAN+rVV10, optB88-vdW and RPBE are single points on those structures. optB88-vdW is close kin to rev-vdW-DF2, so their agreement shows little, and RPBE has no dispersion, so it binds large fragments too weakly. A star marks what is adsorbed. Each fragment is alone in its cell on a clean face, where a film that grows is crowded and rough. Energies are electronic, with no zero-point energy unless they say so. The slab is Ti30Si60, with its lowest 50 atoms held, in a cell of 1.36 nm² by 25 Å, with a dipole correction. Its k-mesh is 2×2 shifted for structures and 3×3 for energies, which are extrapolated from a Gaussian smearing of 0.2 eV. Each energy had a search for lower electronic states. rev-vdW-DF2's also tested for a magnet, and the other methods have spin only where it found one. Free molecules and solids were relaxed in rev-vdW-DF2 too, in cells and meshes of their own, and each method has one cutoff for them and the slab. Atoms count as bonded within 1.22 times the sum of their covalent radii plus 0.1 Å, and hollows of different stacking aren't told apart. Wavenumbers are with the slab held still, so by the reduced mass the stretch of a bond to one of its atoms is too low, by up to about half where that atom is much the lighter.", "search": "The learned potential PET-MAD relaxed 112 starts, which were made by docking it at random sites. It then tried 64 changes to the lowest. Another learned potential relaxed 144 more starts. DFT relaxed 4 of the proposed structures.", "known_errors": ["Against 9 binding energies of H, O and small molecules on Ru, Rh and Ir, derived from measurements, the mean absolute error was 0.33 eV (29% of the mean size) in rev-vdW-DF2, 0.49 (43%) in r²SCAN+rVV10, 0.33 (29%) in optB88-vdW and 0.29 (25%) in RPBE. In rev-vdW-DF2, all of them were too strong. RPBE's error is mostly that of NH₃ and two alkanes, which it binds too weakly or not at all. In rev-vdW-DF2, 7 differences between them of over 0.2 eV (0.61 on average) were 25% off, and 100% had the right sign. So rev-vdW-DF2 missed our pass mark (0.2 eV and 25%, with differences under 50% off and 85% right in sign). Trends between faces are barely tested. No measured case had a halogen, a precursor or a large ligand, or was on Mo or a compound.", "A random 75 early fragments were searched again, about three times as hard and from another seed. In rev-vdW-DF2 that found a state over 0.1 eV lower (3% of a mean formation energy) in 6 of them, by at most 0.8 eV. The larger ones among them had had about 50 to 65 starts on PET-MAD, where later ones have 112."], "first_starts_that_became_something_else_on_PET-MAD": {"cyclo[CCH2CH]*": 1}, "formation_energy_eV": {"reaction": "3 CH4(g) → CH2CHC* + 4.5 H2(g)", "rev-vdW-DF2": 2.86, "r²SCAN+rVV10": 3.24, "optB88-vdW": 2.86, "RPBE": 3.95, "range": "1.09 eV, 34% of their mean size (0.38 eV without RPBE)", "signs": "agree"}, "in_rev-vdW-DF2": {"bonded": "C to 1 Si and 2 Ti; C to 1 Ti; C to 1 Si", "bonds_to_the_slab_Å": {"C1–Si(s)": [1.87], "C1–Ti(s)": [2.2, 2.31], "C2–Ti(s)": [2.5], "C4–Si(s)": [1.95]}, "own_bonds_Å": {"C1–C2": 1.38, "C2–H3": 1.1, "C2–C4": 1.5, "C4–H5": 1.1, "C4–H6": 1.11}, "bader_charge_e": -1.79, "bader_charges_e": {"C1": -1.19, "C2": -0.11, "H3": 0.03, "C4": -0.6, "H5": 0.03, "H6": 0.04}, "work_function_eV": {"clean": 4.95, "with_it": 4.68}, "d_band_centre_of_the_bonded_atoms_when_clean_eV": 1.01, "largest_move_of_a_slab_atom_Å": 0.28, "poses_and_their_eV_above_it_on_the_structures_mesh": [["C to 1 Si and 2 Ti; C to 1 Ti; C to 1 Si", 0.0], ["C to 1 Si and 2 Ti; C to 1 Si", 0.23], ["C to 2 Si and 1 Ti; C to 1 Ti; C to 1 Si", 0.26]], "structure_Å": "C1 0.00 0.00 0.47; C2 0.36 -1.09 1.23; H3 1.25 -1.03 1.87; C4 -0.39 -2.39 1.36; H5 0.10 -3.07 2.07; H6 -1.44 -2.22 1.68; Ti(s) -1.36 0.96 -0.96; Ti(s) 1.25 -1.15 -1.10; Si(s) 1.16 1.42 0.09; Si(s) -0.56 -3.25 -0.38"}, "run_times": ["a search for a fragment's poses with the learned potential PET-MAD (96 atoms): 502 s on 16 vCPUs (Intel Xeon).", "relaxations with a learned potential, and not DFT (96 atoms): 18 s on one shared H100.", "rev-vdW-DF2 relaxation of a slab, 5 runs (90 to 96 atoms): 52 to 154 s each on 16 vCPUs (AMD EPYC, Intel Xeon).", "rev-vdW-DF2 single point on a slab, with a search for lower electronic states, 3 runs (90 to 96 atoms): 31 to 505 s each on 16 vCPUs (AMD EPYC, Intel Xeon).", "r²SCAN+rVV10 single point on a slab, with a search for lower electronic states, 2 runs (90 to 96 atoms): 119 to 161 s each on 16 vCPUs (AMD EPYC).", "optB88-vdW single point on a slab, with a search for lower electronic states, 2 runs (90 to 96 atoms): 33 to 146 s each on 16 vCPUs (AMD EPYC, Intel Xeon).", "RPBE single point on a slab, with a search for lower electronic states, 2 runs (90 to 96 atoms): 29 to 44 s each on 16 vCPUs (AMD EPYC).", "rev-vdW-DF2 force constants of an adsorbate by finite differences in the DFT code (96 atoms): 701 s on 16 vCPUs (Intel Xeon)."]}